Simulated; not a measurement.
{"formula": "YPTeS3", "space_group": "P-1", "property": "orbital make-up of the electronic states", "method": {"name": "r²SCAN+rVV10, with Löwdin's projections of the states", "program": "our DFT code", "known_error": "In our tests on 61 crystals, our DFT code and VASP agreed within 0.05 eV on a centre and 1 point on a share nine times in ten, but another choice of orbitals often changes a share by 10 to 60% of itself, and typically moves a centre by 0.1 eV, or by 0.3 for an early metal's d and 0.7 for a metal's p."}, "notes": ["Our DFT code projects the states on free atoms' orbitals, made orthogonal by Löwdin's method, and our own script averages over energy, so counts and shares are approximate.", "A shell's centre is the mean energy of the middle 80% of its filled states, over all its element's atoms, and its marks are the means around their 10% and 90% points. Its count includes its share of the bonds, so a formally empty shell has one too.", "Energies are from the valence-band top, and states are counted down to −17 eV. A shell may have gaps between its marks, so its centre is a mean and needn't be a level. Weight in a distant band can pull a mark far out, and the centre too.", "The shares of the highest filled and the lowest empty state are means over any states that are degenerate with them. Those within 0.3 eV can differ, since a flatter band nearby can outweigh that state.", "The rest of the states lies in shells that aren't named, such as most elements' outer s, or in no orbital, as between the atoms. Most metals' empty p shells aren't projected on, so their neighbours' counts and shares take in part of that weight.", "The d shell of Y is wide enough to take in part of the neighbours' states, so its weight in the filled states can be too high.", "These states are calculated without spin–orbit coupling, which would split Te 5p.", "The remaining notes are on the crystal's structure and ground state.", "Without spin–orbit coupling, a narrow gap in r²SCAN+rVV10 of a compound of Sb, Te, Hg or Tl can be too wide as well as too narrow."], "structure": {"cell": {"a": 6.617, "b": 6.625, "c": 7.436, "alpha": 87.25, "beta": 86.16, "gamma": 80.77}, "sites": [["Y", "2i", 0.2035, 0.2022, 0.0548], ["P", "2i", 0.305, 0.7577, 0.8054], ["Te", "2i", 0.3974, 0.2755, 0.3997], ["S", "2i", 0.0886, 0.0142, 0.7557], ["S", "2i", 0.1291, 0.5269, 0.7919], ["S", "2i", 0.3881, 0.7768, 0.067]], "relaxed_in": "r²SCAN+rVV10", "starting_structure": "a calculated one from the Open Quantum Materials Database"}, "values": {"filled_shells": {"Y 4d": {"electrons_per_atom": 1.7, "centre_eV": null, "lower_mark_eV": null, "upper_mark_eV": -1.1}, "P 3p": {"electrons_per_atom": 2.9, "centre_eV": null, "lower_mark_eV": null, "upper_mark_eV": -4.3}, "Te 5s": {"electrons_per_atom": 1.8, "centre_eV": -10.23, "lower_mark_eV": -11.5, "upper_mark_eV": -5.6}, "Te 5p": {"electrons_per_atom": 4.3, "centre_eV": -1.73, "lower_mark_eV": -5.0, "upper_mark_eV": -0.3}, "S 3p": {"electrons_per_atom": 4.6, "centre_eV": -3.38, "lower_mark_eV": -6.4, "upper_mark_eV": -1.6}}, "shares_within_0.3_eV_of_the_valence_band_top_percent": {"Te 5p": 76, "S 3p": 11, "Y 4d": 7, "P 3p": 2, "the rest": 4}, "shares_within_0.3_eV_of_the_conduction_band_bottom_percent": {"Y 4d": 37, "Te 5p": 17, "S 3p": 17, "P 3p": 1, "the rest": 26}, "shares_of_the_highest_filled_state_percent": {"Te 5p": 81, "Y 4d": 8, "S 3p": 7, "P 3p": 1, "the rest": 4}, "shares_of_the_lowest_empty_state_percent": {"Y 4d": 38, "Te 5p": 18, "S 3p": 15, "P 3p": 1, "Te 5s": 1, "the rest": 27}}, "ground_state": {"method": "r²SCAN+rVV10", "program": "our DFT code", "energy_above_hull_meV_per_atom": 104, "magnetic_order": "none"}, "notes_on_the_results": {"notes": ["Part of Y 4d lies far down, among the s bands, which pull its lower mark down to −12.2 eV, and can pull its centre too, which comes out at −3.96 eV, so neither is given as a value.", "Part of P 3p lies far down, among the s bands, which pull its lower mark down to −13.7 eV, and can pull its centre too, which comes out at −7.68 eV, so neither is given as a value."]}, "run_times": {"this_property": ["Our DFT code, r²SCAN+rVV10 single point with density of states (12 atoms, 4×4×4 k-mesh, 648-point k-mesh for the density of states): 42 s on 16 vCPUs (AMD EPYC)."]}}